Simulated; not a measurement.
{"formula": "SiC", "space_group": "P6_3mc", "property": "point defect", "of": {"defect": "W on C's site", "site": ["C", "2b", "1/3", "2/3", 0.4381]}, "method": {"name": "HSE06 supercell at one k-point, with the atoms relaxed from where r²SCAN left them after a search in PBEsol, and corrected for its size, with r²SCAN's changes of energy in a larger supercell of 184 atoms", "program": "VASP 6.6.1, with our DFT code for the band gap and the permittivities, and pydefect 0.10.1 for the correction", "known_error": "Twelve levels of V to Ni in five semiconductors, none an oxide or halide, lay 0.2 eV too near the valence band on average and up to 0.75; those tests had no larger supercell, no relaxation in the hybrid and no 4d or 5d guest. This method failed a later check on impurities of many sorts, though it would have passed without the cases in Ge. It missed 11 of 52 measured levels, and we allowed at most a fifth. With each missed one put at a band edge, it was off by 17% of the gap on average, and a guess of mid-gap by 24%. That leaves out 54 more, which it hadn't settled or hadn't been run for. Of the 33 in hosts other than Ge it missed 2, and was off by 9%, against that guess's 24%."}, "notes": ["Where W has a partly filled d or f shell, its levels are less sure, since its starting structures and spins come from semilocal functionals, and a hybrid too can misplace such a shell.", "No charge more positive than +3 was calculated, though it may reach one, so a level may be missing. Each charge's spin was chosen at a k-point that splits degenerate levels, and in PBEsol unless another came close there, so a higher one may be the true one. Only the nearest neighbours are listed, so longer bonds may be left out. An element's sites are numbered in the order in which the structure lists them.", "Spin–orbit coupling is left out, though it is strong in the 5d shell of W, so any level or spin that involves that shell is less sure.", "The remaining notes are on the crystal's structure and ground state.", "A crystal with this formula and space group has been made, but this one began from another, predicted structure, and needn't have the same arrangement of atoms.", "The gap in r²SCAN is typically 20 to 30% too narrow, by our tests."], "caution": "Some of these results are doubtful; see the notes after them.", "structure": {"cell": {"a": 3.078, "c": 10.076}, "sites": [["Si", "2a", 0, 0, 0], ["Si", "2b", "1/3", "2/3", 0.2501], ["C", "2a", 0, 0, 0.1874], ["C", "2b", "1/3", "2/3", 0.4381]], "relaxed_in": "r²SCAN", "starting_structure": "a calculated one from the Alexandria database"}, "values": {"host_band_gap_eV": 3.14, "stable_charges": [3, 2, 1, 0, -1], "further_charges_may_be_stable": true, "transition_levels": [{"charges": "+3/+2", "above_valence_band_eV": 0.58, "below_conduction_band_eV": 2.56}, {"charges": "+2/+1", "above_valence_band_eV": 1.26, "below_conduction_band_eV": 1.88}, {"charges": "+1/0", "above_valence_band_eV": 1.75, "below_conduction_band_eV": 1.39}, {"charges": "0/-1", "above_valence_band_eV": 2.99, "below_conduction_band_eV": 0.15}], "capture_of_a_carrier": {"charge_before": 0, "captures": "hole", "zero_phonon_line_eV": 1.75, "relaxation_energy_eV": 0.24, "mean_phonon_energy_meV": 86, "huang_rhys_factor": 2.8, "classical_barrier_to_nonradiative_capture_eV": 2.38, "emission_peak_if_radiative_eV": 1.51, "emission_width_at_300_K_eV": 0.35}}, "measured": ["Measured on SiC (4H, P63mc): defect level below the conduction band 1.45 eV (for W, deep donor (+/0), approximate optical photoionization threshold, photo-induced absorption threshold)."], "ground_state": {"method": "r²SCAN", "program": "our DFT code", "energy_above_hull_meV_per_atom": 0, "magnetic_order": "none"}, "notes_on_the_results": {"notes": ["Charges from +3 to −2 were calculated, in a supercell of 96 atoms whose images lie 10.1 Å apart. There, at one mean-value k-point, away from Γ, VASP relaxed 52 defect structures with PBEsol, and then, with r²SCAN, the best at each charge that the defect held. A relaxation stops, often at its first step in the second functional, once it is predicted to gain under 4 meV more in the first or 8 meV in the second, and that gain is counted. One that runs out of steps may have up to 50 meV left. The size correction (after Kumagai and Oba) uses a static permittivity of 9.8 to 10.4 by axis. Each of two sites of C had its own search through the charges. The numbers here are for the site C2, on which the defect costs least in r²SCAN, to within 0.05 eV, at a charge of 0.", "VASP then relaxed the perfect cell and six of the defect's structures in HSE06, on the same lattice. The perfect cell's atoms hardly moved. The valence-band top is the perfect cell's highest level, moved by r²SCAN's step from its k-point to the true top, and the gap of 3.1 eV is HSE06's by our DFT code.", "With r²SCAN, VASP also relaxed the states that are stable or nearly so in a larger supercell, of 184 atoms whose images lie 13.0 Å apart, and corrected them likewise. That changed their energies by −0.05 eV at +3, +0.01 eV at +2, −0.02 eV at +1, +0.06 eV at 0, +0.05 eV at −1 and +0.03 eV at −2. HSE06 wasn't run in that cell, and its energies at those charges are given the same changes.", "As the Fermi level rises through the gap, the defect's charge goes from +3 to +2, then +1, then 0, then −1. (+3/+2) lies 0.58 eV above the valence-band top and 2.56 eV below the conduction-band bottom. (+2/+1) lies 1.26 eV above the valence-band top and 1.88 eV below the conduction-band bottom. (+1/0) lies 1.75 eV above the valence-band top and 1.39 eV below the conduction-band bottom. (0/−1) lies 2.99 eV above the valence-band top and 0.15 eV below the conduction-band bottom.", "Counting from the valence-band top, the study from r²SCAN's energies, in the same gap, has (+3/+2) at 0.72 eV; (+2/+1) at 1.31 eV; (+1/0) at 1.88 eV; (0/−1) at 3.00 eV.", "At a charge of +2, it has 6 Si at 2.21 to 2.70 Å and 4 C at 2.21 to 2.38 Å, where C had 4 Si at 1.89 Å (of which 1 Si is now 3.32 Å away), and lies 1.5 Å off the site. At a charge of +1, with one unpaired electron and 83% of the atoms' spin on one W, it has 5 Si at 2.23 to 2.71 Å and 4 C at 2.31 to 2.55 Å, where C had 4 Si at 1.89 Å (of which 1 Si is now 2.72 Å away), and lies 1.1 Å off the site. At a charge of +3, with one unpaired electron and 78% of the atoms' spin on one W, it has 4 C at 2.16 to 2.37 Å and 5 Si at 2.25 to 2.46 Å, where C had 4 Si at 1.89 Å (of which 1 Si is now 3.49 Å away), and lies 1.6 Å off the site. At a charge of 0, it has 4 Si at 2.21 to 2.64 Å and 4 C at 2.33 to 2.58 Å, where C had 4 Si at 1.89 Å, and lies 1.1 Å off the site. At a charge of −1, with one unpaired electron and 44% of the atoms' spin on one Si and one W, it has 6 Si at 2.24 to 2.70 Å and 4 C at 2.36 to 2.53 Å, where C had 4 Si at 1.89 Å, and lies 1.1 Å off the site.", "The defect's own relaxation in HSE06 gained 0.02 eV at +3, 0.01 eV at +2, 0.02 eV at +1, 0.01 eV at 0, 0.01 eV at −1 and 0.02 eV at −2.", "At a charge of 0 the defect can capture a hole from the valence-band top, which frees 1.75 eV. The atoms then move, by 0.7 amu^½ Å in mass-weighted distance, and give 0.24 eV to phonons, so the emission peaks at 1.51 eV. Of that relaxation, 0.10 eV is the correction for the cell's size, mostly for the ions' polarisation beyond it. The motion and its forces are only those within the cell. By the forces that set off that motion, the phonons' mean energy is 86 meV, and so the Huang–Rhys factor is 2.8. That makes the band 0.34 eV wide at half its height in the cold, and 0.35 eV at 300 K. The two states' parabolas cross 2.4 eV up, which is the classical barrier to capture without light. Any error in HSE06's gap passes into these energies. Stiff modes rule the phonons' mean energy, so the Huang–Rhys factor is a lower bound. This isn't the light of a transition within W's own d or f shells, which wasn't calculated. In our one test, HSE06 put the emission of C in GaN 0.6 eV too low.", "The levels on the other site are only for information, and are from r²SCAN's energies in the first supercell, counted from HSE06's valence-band top. On C1 it costs 0.14 eV less in mid-gap, and has (+2/+1) at 1.47 eV; (+1/0) at 2.09 eV; (0/−1) at 2.89 eV.", "HSE06 often makes so wide a gap too narrow, by a few tenths of an eV or, in the widest, by over 2 eV, so levels may lie further from one edge or both than is given, and one just inside the true gap may be missed.", "The functionals r²SCAN, HSE06 and DD-RSH-CAM agree that this defect can turn positive (a donor level) or negative (an acceptor level), and that it is stable at a charge of +3, +2, +1, 0 and −1. A level counts here however deep it is, and needn't dope the crystal. Further charges may be stable in each. Of the levels that can be compared, (+3/+2) differs most: r²SCAN, HSE06 and DD-RSH-CAM put it 23%, 18% and 21% of the way up their gaps, and differ by 5% of the gap. These results aren't independent: each hybrid starts from r²SCAN's structures and spins and tries no other charge, and r²SCAN takes HSE06's band edges.", "Across a series of dopants on C's site in this crystal, r²SCAN, HSE06 and DD-RSH-CAM mostly agree on the trend of the levels that all three give as values. Among 26 dopants, 612 pairs of those levels have the same charges and lie at least 5% of the gap apart in some functional, and all three put 551 of these pairs in the same order. That leaves out any level that one of them doesn't settle, on which they may agree less. On whether a dopant can turn positive, negative, both or neither anywhere in the gap, they agree for 20 of the 24 whose stable charges all three give."]}, "run_times": {"this_property": ["Our DFT code, r²SCAN single point (8 atoms, 192 k-points): 10 s on 4 vCPUs (Intel Xeon).", "Our DFT code, HSE06 single point with band energies (8 atoms, 192 k-points, bands at 2 k-points): 10 s on 16 vCPUs (Intel Xeon).", "Our DFT code, r²SCAN single point with band energies (8 atoms, 300 k-points, bands at 4 k-points): 7 s on 4 vCPUs (Intel Xeon).", "Our DFT code, r²SCAN DFPT Γ-point phonons, permittivity and Born charges with their ground state (8 atoms, 192 k-points, further k-points of its own for the field's response): 13 s on 16 vCPUs (Intel Xeon).", "pydefect, finite-size charge corrections, 60 runs: 2 to 3 s each on 4 vCPUs, summing to 2.0 min.", "Its runs, timed or not, include those on the perfect crystal, and the semilocal search for the defect's structures."]}}